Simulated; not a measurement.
{"formula": "Sb2S3", "space_group": "Pnma", "property": "relaxed structure and ground state", "method": {"name": "BLYP", "program": "dft", "in_general": "The crystal is relaxed with density functional theory in a plane-wave PAW code, using BLYP, a GGA functional, with spin. DFT starts from a learned potential's guess (PET-MAD or PET-OMat) where that lies near the starting structure, and from the starting structure too where the guess goes far. A few collinear magnetic orders are tried wherever a moment survives, and the relaxation keeps the starting symmetry unless such an order lowers it. All this is at 0 K, for perfectly ordered crystals, without zero-point energy, spin–orbit coupling, a Hubbard U or long-range dispersion forces."}, "caution": "Some of these results are doubtful; see the notes after them.", "values": {"volume_Å3_per_atom": 33.2, "density_g_per_cm3": 3.4, "formation_energy_eV_per_atom": -0.236, "band_gap_eV": 1.34, "least_direct_gap_eV": 1.39, "magnetic_order": "none"}, "structure": {"cell": {"a": 14.293, "b": 3.951, "c": 11.759}, "sites": [["Sb", "4c", 0.0455, 0.25, 0.1676], ["Sb", "4c", 0.3814, 0.25, 0.9651], ["S", "4c", 0.0398, 0.25, 0.6214], ["S", "4c", 0.1757, 0.25, 0.3178], ["S", "4c", 0.3817, 0.25, 0.5574]], "relaxed_in": "BLYP", "starting_structure": "a measured one from the Crystallography Open Database", "before_relaxation": {"space_group": "Pnma", "cell": {"a": 11.314, "b": 3.837, "c": 11.234}, "sites": [["Sb", "4c", 0.0294, 0.25, 0.174], ["Sb", "4c", 0.3506, 0.25, 0.964], ["S", "4c", 0.0498, 0.25, 0.623], ["S", "4c", 0.2078, 0.25, 0.3081], ["S", "4c", 0.3751, 0.25, 0.5612]]}}, "measured": ["Measured at 293 K: a = 11.314 Å, b = 3.837 Å and c = 11.234 Å (Kyono et al., Physics and Chemistry of Minerals, 2002; COD 9007051). The relaxed volume is 36.2% larger. In the measured cell, the relaxed fractional coordinates put every atom within 0.38 Å of its measured place."], "notes_on_the_results": {"notes": ["Relaxed Sb₂S₃: space group Pnma, 20 atoms in the primitive cell, 33.20 Å³ per atom, 3.40 g/cm³", "Neighbours: Sb1 has 3 S (1 at 2.57 and 2 at 2.58 Å) [SbS₃ trigonal pyramid]. Sb2 has 5 S (1 at 2.48, 2 at 2.75 and 2 at 2.92 Å) [SbS₅ square pyramid]. S1 has 3 Sb (1 at 2.48 and 2 at 2.92 Å). S2 has 3 Sb (1 at 2.57 and 2 at 2.75 Å). S3 has 2 Sb at 2.58 Å (100° apart). The shortest Sb–Sb distance is 3.95 Å.", "The strongest bonds, judged by their lengths, form chains, and the shortest contact between those is Sb–S at 3.53 Å.", "DFT ends in this structure from a learned potential's guess, which lay near the starting structure.", "Formation energy: −0.236 eV per atom, from rhombohedral Sb (space group R-3m) and orthorhombic S₈ (space group Fddd).", "Magnetism: no moments survive from a start with parallel spins.", "Band gap (BLYP): 1.34 eV, indirect, from a point near k = (0.5, 0.05, 0) to a point near k = (0, 0, 0.45). The least direct gap is 1.39 eV, at a point near k = (0, 0, 0.39). Here k is in the reciprocal axes of the conventional cell."], "on_the_method": {"caveats": ["Its layers, chains or molecules are all but unbound in this functional, so its volume probably depends on where the relaxation stopped."]}}, "run_times": {"this_calculation": ["BLYP single point (20 atoms, 20 k-points, spin-polarised): 30 s on 4 vCPUs (Intel Xeon).", "BLYP relaxation, 2 runs (20 atoms, 20 k-points): 19 s (2 steps) and 3.7 min (25 steps) on 4 vCPUs (Intel Xeon).", "BLYP relaxation (20 atoms, 56 k-points, 2 steps): 31 s on 16 vCPUs (Intel Xeon).", "BLYP single point with band energies, 3 runs (20 atoms, 20 k-points): from 9 s (bands at 31 k-points) to 14 s (bands at 64 k-points) on 16 vCPUs (Intel Xeon), summing to 32 s.", "Together these used 35 vCPU-minutes."]}}